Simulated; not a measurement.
{"formula": "BaAl4S7", "space_group": "Pmn2_1", "property": "second-order optical susceptibility", "method": {"name": "r²SCAN perturbation theory to third order, for the electrons at low frequency with the ions held", "program": "The DFT code, with our own scripts for the figures over directions", "known_error": "In our tests on 17 crystals with gaps over 1.5 eV in r²SCAN, a main entry was typically 15% from the one measured with infrared light and at worst 3 times it, in NaNO₂, and small entries were far rougher."}, "notes": ["The response has local fields but no excitons, and keeps r²SCAN's own gap, which is about 3.6 eV on its k-mesh, though a mesh can miss the band edges.", "d is half of χ⁽²⁾, in Voigt's notation with x, y and z along a, b and c. Symmetry, and Kleinman's at low frequency, gives the entries that aren't listed, and all change sign in the inverted crystal.", "A powder's d is Kurtz and Perry's root mean square over orientations, which ignores phase matching. The largest d is a size, without its sign.", "Miller's ratio is the powder's d over the cube of the mean linear susceptibility.", "The remaining notes are on the crystal's structure and ground state.", "The gap in r²SCAN is typically 20 to 30% too narrow, by our tests."], "structure": {"cell": {"a": 14.908, "b": 6.253, "c": 5.924}, "sites": [["Ba", "2a", 0, 0.1566, 0], ["Al", "4b", 0.1194, 0.6711, 0.4009], ["Al", "4b", 0.2479, 0.1848, 0.4179], ["S", "2a", 0, 0.856, 0.5152], ["S", "4b", 0.1168, 0.3283, 0.5058], ["S", "4b", 0.1193, 0.6939, 0.0232], ["S", "4b", 0.2511, 0.1672, 0.0286]], "relaxed_in": "r²SCAN", "starting_structure": "a measured one from the Crystallography Open Database"}, "values": {"powder_d_pm_per_V": 2.65, "largest_d_with_pump_and_harmonic_polarised_alike_pm_per_V": 5.24, "light_polarised_for_that_d": "along c", "d_pm_per_V": {"d33": -5.24, "d31": 2.59, "d32": 1.93}, "refractive_indices_for_light_polarised": {"along a": 2.134, "along b": 2.129, "along c": 2.134}, "miller_ratio_pm_per_V": 0.059}, "ground_state": {"method": "r²SCAN", "program": "dft", "energy_above_hull_meV_per_atom": 0, "magnetic_order": "none"}, "run_times": {"this_property": ["r²SCAN DFPT Raman tensors and χ⁽²⁾ with their ground state (24 atoms, 18 k-points, 40-point k-mesh for the density and further k-points of its own for the field's response): 3.5 min on 16 vCPUs (AMD EPYC)."]}}